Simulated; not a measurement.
{"formula": "Ba2AgRuO6", "space_group": "Pmmn", "property": "magnetic ground state among collinear orders", "method": {"name": "r²SCAN", "program": "dft", "known_error": "On oxides and halides that come out as metals without a U in our tests, it told rightly whether a magnet has a net moment or is an antiferromagnet in 25 of 44, and gave moments to 32 of 38 that have no magnetic order. Its competing phases and elements may have used any of our builds. Put on one zero, their energies agreed within 0.13 meV per atom in nine of ten, but about one magnetic run in fifty ended in another state."}, "notes": ["The moments are spins alone, and a site's is that within a sphere whose radius is about 0.4 of its atom's shortest bond. That holds only a third to three quarters of a 4d or 5d ion's spin.", "A label such as O2 counts that element's sites, in the structure's order.", "Without a U, r²SCAN can turn an insulating oxide or halide with moments into a metal.", "r²SCAN can give a metal moments that are too large, or that the real one lacks, and can choose the wrong order."], "caution": "Some of these results are doubtful; see the notes after them.", "structure": {"origin_choice": 2, "cell": {"a": 5.873, "b": 8.324, "c": 5.837}, "sites": [["Ag", "2a", 0.25, 0.25, 0.2416], ["Ba", "4e", 0.25, 0.5009, 0.7447], ["Ru", "2b", 0.25, 0.75, 0.2472], ["O", "4e", 0.25, 0.5228, 0.2779], ["O", "4f", 0.5043, 0.25, 0.5416], ["O", "4f", 0.5366, 0.25, 0.0041]], "relaxed_in": "r²SCAN", "starting_structure": "a calculated one from the Alexandria database"}, "values": {"magnetic_order": "antiferromagnetic", "kind_of_order_is_decided_in_this_method": true, "net_moment_μB_per_formula_unit": 0.0, "site_moments_μB": {"Ag": [0.1, -0.1], "Ru": [0.85, -0.85], "O2": [0.07, -0.07]}, "list_of_orders": [{"order": "parallel spins (1.1 μB on Ru)", "energy_meV_per_magnetic_atom": 0}, {"order": "parallel spins on Ru with Ag opposed (1.1 μB on Ru)", "energy_meV_per_magnetic_atom": 3.1}, {"order": "spins opposed in 2/3 of the Ru–Ru pairs at 5.85 Å (1.1 μB on Ru)", "energy_meV_per_magnetic_atom": 17.9}, {"order": "the ground state's order (spins opposed in half of the Ru–Ru pairs at 5.85 Å)", "energy_meV_per_magnetic_atom": 24}]}, "ground_state": {"method": "r²SCAN", "program": "dft", "energy_above_hull_meV_per_atom": 50}, "notes_on_the_results": {"notes": ["By their coarse meshes of k-points, the list's energies can be several meV off.", "The crystal's relaxation began in space group Fm-3m with 10 atoms in the primitive cell, and didn't keep that symmetry.", "Spins are opposed in all of the Ru–Ru pairs at 5.84 Å and in none at 5.85 Å. The spins form (001) layers 3.0 Å apart, two up and two down. In the usual cubic axes of the undistorted crystal, they are (110) layers.", "This is the lowest state found from 16 collinear starts. The list's distances and energies, per Ru, are from rougher runs with fewer k-points, on the structure relaxed from parallel spins. With the two compared states relaxed and with the full k-points, this state lies 114 meV per Ru below parallel spins. The list leaves out further states, from +57 up.", "This order ends lower than in the list, after a relaxation that shifts atoms by up to 0.17 Å.", "The ground state leaves out spin–orbit coupling, which is strong on Ru, and can change or remove the moments, and with them the order and any gap."]}}